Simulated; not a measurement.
{"material": "amorphous SiO₂/largely crystalline HfO₂ with an oxide layer of 50% C and 50% Ta", "family": "dipole layers between amorphous silica and largely crystalline hafnia", "design": {"dopant": "Ta", "codopant": "C", "share": 50}, "added_cations_1e14_per_cm2": {"C": 3.63, "Ta": 3.63}, "method": "Learned potentials made this structure. NEP89 quenched the two films, and PET-MAD relaxed them, and then, with every mass set to 25 u, melted the middle of the stack at 5000 K, held it at 3200 K for 4.5 ps, cooled it to 1400 K in 9 ps and then to 100 K, and relaxed it. r²SCAN at 500 eV (PAW, Γ point, dipole correction) then relaxed it for up to 12 steps, towards 0.12 eV/Å. Atoms tagged 0 stayed where the potentials put them, and those tagged 2 moved as one body. The undoped stacks' and crystalline oxides' values were calculated beforehand in the DFT code, with the same PAW files. A threshold shift is the vacuum step of a blank, which is the same stack with a layer of HfO₂, less this stack's. In trials with C alone, no chain of bonds joined the silica to the hafnia in 12 of 16 cells. The shift of such a cell is that of two separate faces with the oxide between them, and not of a bonded gate stack. About half of the carbon was free CO₂.", "check_against_measurements": "This method missed its check: for six elements, differences between mean shifts were 0.32 V off, where 0.25 was allowed and predicting no change gives 0.44. That supports a large change's direction, and not its size. The other quantities are unchecked.", "limits": "There is no silicon channel, gate metal or fixed charge, and the layer was put at the interface by hand. The potentials have no explicit long-range electrostatics. PET-MAD's energies favour large dipoles more than r²SCAN's do, so it probably exaggerates differences between layers. The slab's free faces can set its gap. The melt's height is fixed by an assumed volume for each oxide, which the added thickness mostly repeats.", "note": "This is one small glass. Its step scatters from glass to glass by 0.6 to 1.2 V, depending on the layer, so only the mean of many is a prediction. A state's shares are as the DFT code divides it among the atoms, and another division would give other shares.", "zero_of_the_shifts": "The blank only adds HfO₂ to HfO₂, which should shift nothing, yet its vacuum step lies 0.26 ± 0.05 V from that of the stack with no layer, for an unknown cause. So the zero of these shifts is unsure by about that much, and those from the blank were mostly more negative than the measured ones.", "threshold_shift_of_all_cells_V": {"mean": -0.28, "standard_error": 0.088, "cells": 122, "mean_from_the_stack_with_no_layer": -0.017}, "r2SCAN": {"vacuum_step_hafnia_less_silica_eV": -1.487, "slab_gap_eV": 4.122, "highest_filled_state_shares": {"O": 0.95, "Si": 0.0, "Hf": 0.05, "C": 0.0, "Ta": 0.0}, "lowest_empty_state_shares": {"O": 0.39, "Si": 0.0, "Hf": 0.55, "C": 0.0, "Ta": 0.05}, "threshold_shift_V": 0.72, "largest_force_left_eV_per_angstrom": 0.083, "dopants": {"C": {"effective_coordination_number": 2.48, "oxygen_bond_angstrom": 1.218, "share_of_its_oxygens_on_Si": 0.0, "share_of_its_oxygens_on_Hf": 0.6}, "Ta": {"effective_coordination_number": 4.36, "oxygen_bond_angstrom": 1.904, "share_of_its_oxygens_on_Si": 0.18, "share_of_its_oxygens_on_Hf": 0.71}}, "Si_O_Si_bridges": 46, "oxygens_on_one_Si": 4, "O_O_bonds": 0}, "structure_from_the_learned_potentials": {"cell_angstrom": [10.5, 10.5, 30.0], "elements": "O Si Si O O Si Si O O Si O O O O O O Si Si O O O O O Si O O O O O Si O O Si Si Si O O O O O Si O Si O O Si O Si O O O O O O Si Si Si O Si O Si O O O O O Si Si Si O O O O O Hf O O O O O Hf O Hf O Hf O O O O Hf O O O O O Hf O Hf Hf O Hf O O Hf Hf O O O O Hf O O Hf O O Hf Hf O Hf Hf O Hf Hf O O O Hf O O O O Hf O Hf O O Hf Hf O O O O O O C O O O C Ta O O C O O O O O O O O O O O Ta O Ta O C Ta", "tags": "10001001011011011111001100001111101001110010110010011001110010110010011122221221212122121122222112222121121211221221121211111121211221122211111111111111111111111111111111", "positions_angstrom": [[8.369, 2.798, 10.68], [0.858, 0.258, 6.544], [0.683, 7.931, 6.196], [0.767, 7.976, 7.826], [5.959, 3.135, 11.8], [5.648, 7.048, 6.451], [1.409, 3.101, 6.609], [2.235, 6.286, 12.393], [6.904, 7.275, 5.398], [1.872, 1.934, 12.171], [9.406, 9.402, 12.387], [8.52, 2.298, 8.072], [3.436, 2.4, 12.497], [5.304, 0.581, 11.547], [2.857, 6.079, 7.916], [1.916, 0.335, 12.008], [0.896, 5.785, 11.585], [4.668, 2.102, 11.449], [10.035, 6.666, 11.317], [1.735, 8.868, 10.305], [10.346, 3.455, 6.351], [1.143, 9.414, 5.662], [0.713, 2.277, 13.262], [8.86, 9.257, 10.889], [4.306, 6.373, 5.795], [8.108, 4.556, 6.85], [7.948, 8.412, 7.483], [8.141, 2.042, 5.598], [7.94, 7.891, 10.806], [7.563, 2.565, 9.311], [1.49, 2.644, 10.748], [1.408, 5.608, 10.056], [3.699, 6.99, 12.016], [8.178, 8.204, 5.862], [6.343, 0.204, 10.37], [1.36, 10.481, 8.067], [1.685, 6.778, 5.668], [3.83, 1.915, 10.004], [6.051, 9.445, 9.403], [3.45, 8.587, 12.19], [8.206, 0.493, 6.152], [6.148, 6.028, 7.599], [7.564, 3.607, 11.845], [6.993, 0.261, 7.247], [0.267, 4.58, 12.42], [1.979, 9.237, 11.933], [1.627, 2.932, 8.196], [8.802, 3.104, 6.675], [9.895, 9.393, 9.631], [5.395, 8.51, 7.18], [6.852, 3.969, 9.101], [7.178, 5.058, 14.746], [3.874, 6.648, 10.415], [9.749, 0.4, 6.666], [2.838, 5.842, 6.322], [2.574, 2.882, 9.555], [8.53, 6.382, 10.724], [5.016, 6.573, 12.893], [6.639, 9.308, 7.915], [1.596, 1.596, 5.976], [10.129, 3.508, 13.452], [2.412, 4.269, 6.036], [10.01, 4.04, 14.953], [6.378, 1.513, 9.433], [9.667, 7.594, 5.673], [8.064, 9.692, 5.157], [2.927, 5.726, 9.478], [0.899, 9.18, 8.917], [7.376, 5.182, 8.167], [8.438, 5.949, 9.15], [7.844, 0.01, 10.87], [3.476, 4.227, 9.571], [4.599, 6.576, 23.032], [4.269, 8.326, 24.842], [3.12, 10.076, 24.416], [7.078, 4.826, 24.796], [8.516, 4.786, 20.936], [9.522, 8.329, 24.84], [7.12, 10.08, 22.837], [10.007, 9.426, 18.139], [0.456, 1.326, 23.31], [3.12, 8.131, 20.43], [5.713, 4.826, 23.318], [0.577, 8.621, 21.131], [3.123, 3.076, 24.414], [1.825, 4.832, 24.792], [8.058, 0.278, 18.988], [7.126, 6.57, 22.835], [9.662, 2.711, 19.703], [9.766, 10.224, 20.19], [4.596, 3.076, 23.023], [4.595, 10.079, 23.032], [9.848, 6.58, 23.027], [1.824, 1.326, 24.782], [9.521, 4.832, 24.843], [2.45, 10.285, 20.862], [8.392, 8.795, 20.732], [8.376, 6.577, 24.42], [5.711, 1.329, 23.321], [9.519, 1.322, 24.838], [8.375, 3.078, 24.425], [1.766, 0.26, 15.884], [1.871, 3.08, 22.83], [9.951, 4.575, 19.421], [5.919, 8.619, 17.278], [7.126, 3.077, 22.838], [7.221, 3.365, 19.073], [9.847, 3.08, 23.034], [2.985, 5.549, 19.942], [4.52, 2.915, 20.661], [9.841, 10.077, 23.022], [7.08, 8.326, 24.788], [8.418, 4.107, 16.154], [1.871, 10.074, 22.829], [1.875, 6.576, 22.83], [8.018, 2.739, 20.863], [8.051, 6.786, 20.889], [4.265, 1.331, 24.842], [6.775, 10.11, 20.504], [3.123, 6.576, 24.418], [5.895, 7.34, 15.624], [8.531, 0.294, 16.978], [4.873, 6.696, 20.352], [0.594, 5.128, 21.116], [1.403, 4.721, 18.643], [0.756, 0.825, 20.996], [0.462, 4.831, 23.315], [3.927, 8.996, 16.757], [1.828, 8.328, 24.787], [9.391, 10.069, 15.177], [5.84, 8.26, 21.275], [8.374, 10.076, 24.418], [7.077, 1.331, 24.797], [1.304, 6.893, 20.432], [3.619, 1.258, 21.191], [4.268, 4.822, 24.837], [0.46, 8.33, 23.312], [5.709, 8.328, 23.318], [10.281, 7.607, 15.801], [5.054, 3.185, 18.688], [8.579, 0.911, 21.304], [6.114, 1.606, 21.036], [6.698, 6.434, 19.625], [9.309, 5.299, 17.541], [2.374, 4.5, 19.437], [6.771, 10.201, 16.494], [5.271, 4.764, 21.213], [6.42, 4.016, 17.131], [6.231, 3.53, 18.269], [6.574, 6.665, 14.115], [8.534, 3.212, 13.094], [3.686, 0.301, 14.589], [6.342, 0.031, 13.883], [8.26, 7.525, 13.891], [9.79, 6.8, 19.587], [6.188, 9.403, 13.648], [7.948, 7.878, 17.472], [6.521, 1.154, 14.082], [1.429, 7.483, 18.339], [2.694, 3.34, 19.775], [7.696, 5.267, 11.632], [2.417, 10.173, 18.878], [1.088, 8.674, 13.215], [4.537, 7.218, 18.449], [3.042, 8.511, 18.292], [8.577, 2.209, 16.639], [9.833, 8.66, 14.106], [5.573, 9.613, 19.028], [2.739, 0.272, 15.253], [9.738, 7.566, 17.601]]}, "structure_after_r2SCAN": {"cell_angstrom": [10.5, 10.5, 30.0], "elements": "O Si Si O O Si Si O O Si O O O O O O Si Si O O O O O Si O O O O O Si O O Si Si Si O O O O O Si O Si O O Si O Si O O O O O O Si Si Si O Si O Si O O O O O Si Si Si O O O O O Hf O O O O O Hf O Hf O Hf O O O O Hf O O O O O Hf O Hf Hf O Hf O O Hf Hf O O O O Hf O O Hf O O Hf Hf O Hf Hf O Hf Hf O O O Hf O O O O Hf O Hf O O Hf Hf O O O O O O C O O O C Ta O O C O O O O O O O O O O O Ta O Ta O C Ta", "tags": "10001001011011011111001100001111101001110010110010011001110010110010011122221221212122121122222112222121121211221221121211111121211221122211111111111111111111111111111111", "positions_angstrom": [[8.431, 2.818, 10.658], [0.858, 0.258, 6.544], [0.683, 7.931, 6.196], [0.767, 7.976, 7.826], [6.034, 3.097, 11.793], [5.648, 7.048, 6.451], [1.409, 3.101, 6.609], [2.313, 6.193, 12.314], [6.904, 7.275, 5.398], [1.969, 1.853, 12.143], [9.555, 9.37, 12.299], [8.52, 2.298, 8.072], [3.501, 2.408, 12.441], [5.32, 0.557, 11.536], [2.857, 6.079, 7.916], [2.091, 0.257, 12.064], [0.948, 5.721, 11.534], [4.729, 2.088, 11.407], [10.085, 6.612, 11.314], [1.749, 8.858, 10.284], [10.346, 3.455, 6.351], [1.143, 9.414, 5.662], [0.809, 2.189, 13.227], [8.896, 9.235, 10.86], [4.306, 6.373, 5.795], [8.108, 4.556, 6.85], [7.948, 8.412, 7.483], [8.141, 2.042, 5.598], [7.986, 7.86, 10.796], [7.587, 2.579, 9.317], [1.541, 2.505, 10.706], [1.418, 5.558, 9.999], [3.762, 6.912, 11.917], [8.178, 8.204, 5.862], [6.379, 0.183, 10.38], [1.36, 10.481, 8.067], [1.685, 6.778, 5.668], [3.9, 1.883, 9.954], [6.083, 9.429, 9.413], [3.551, 8.504, 12.11], [8.206, 0.493, 6.152], [6.148, 6.028, 7.599], [7.634, 3.571, 11.859], [6.993, 0.261, 7.247], [0.341, 4.475, 12.314], [2.084, 9.17, 11.894], [1.627, 2.932, 8.196], [8.802, 3.104, 6.675], [9.89, 9.396, 9.583], [5.395, 8.51, 7.18], [6.852, 3.969, 9.101], [7.245, 4.92, 14.493], [3.907, 6.614, 10.317], [9.749, 0.4, 6.666], [2.838, 5.842, 6.322], [2.611, 2.82, 9.523], [8.578, 6.354, 10.719], [5.097, 6.436, 12.703], [6.639, 9.308, 7.915], [1.596, 1.596, 5.976], [10.246, 3.427, 13.386], [2.412, 4.269, 6.036], [10.159, 4.004, 14.865], [6.43, 1.501, 9.461], [9.667, 7.594, 5.673], [8.064, 9.692, 5.157], [2.939, 5.67, 9.444], [0.899, 9.18, 8.917], [7.376, 5.182, 8.167], [8.456, 5.922, 9.152], [7.863, -0.027, 10.915], [3.493, 4.177, 9.557], [4.607, 6.422, 22.68], [4.277, 8.172, 24.49], [3.128, 9.922, 24.064], [7.086, 4.672, 24.444], [8.569, 4.6, 20.625], [9.53, 8.175, 24.488], [7.128, 9.926, 22.485], [10.028, 9.267, 17.906], [0.465, 1.172, 22.958], [3.146, 7.966, 20.094], [5.721, 4.672, 22.966], [0.603, 8.459, 20.799], [3.131, 2.922, 24.062], [1.834, 4.678, 24.44], [8.058, 0.138, 18.719], [7.134, 6.416, 22.483], [9.665, 2.529, 19.341], [9.774, 10.058, 19.926], [4.604, 2.922, 22.671], [4.603, 9.925, 22.68], [9.856, 6.426, 22.675], [1.832, 1.172, 24.43], [9.529, 4.678, 24.491], [2.474, 10.131, 20.52], [8.387, 8.624, 20.437], [8.384, 6.423, 24.068], [5.72, 1.174, 22.969], [9.527, 1.168, 24.486], [8.383, 2.923, 24.073], [1.743, 0.558, 15.914], [1.879, 2.926, 22.478], [9.998, 4.384, 19.11], [5.948, 8.518, 16.934], [7.135, 2.923, 22.486], [7.18, 3.231, 18.774], [9.855, 2.926, 22.682], [3.028, 5.397, 19.55], [4.526, 2.749, 20.302], [9.849, 9.922, 22.67], [7.088, 8.172, 24.436], [8.451, 3.962, 15.901], [1.879, 9.92, 22.477], [1.884, 6.422, 22.478], [8.021, 2.561, 20.515], [8.117, 6.605, 20.582], [4.274, 1.177, 24.49], [6.766, 9.938, 20.178], [3.131, 6.421, 24.066], [5.964, 7.194, 15.349], [8.584, 0.173, 16.74], [4.91, 6.532, 19.998], [0.655, 4.95, 20.776], [1.415, 4.592, 18.284], [0.783, 0.669, 20.659], [0.47, 4.676, 22.963], [3.942, 8.861, 16.409], [1.836, 8.174, 24.435], [9.546, 9.922, 15.051], [5.812, 8.121, 20.927], [8.383, 9.922, 24.066], [7.085, 1.177, 24.445], [1.355, 6.729, 20.105], [3.616, 1.114, 20.866], [4.276, 4.668, 24.485], [0.469, 8.176, 22.96], [5.717, 8.174, 22.966], [10.36, 7.387, 15.588], [5.046, 2.931, 18.311], [8.6, 0.767, 21.016], [6.116, 1.434, 20.697], [6.751, 6.263, 19.34], [9.274, 5.161, 17.298], [2.408, 4.353, 19.045], [6.843, 10.08, 16.189], [5.271, 4.591, 20.862], [6.428, 3.774, 16.777], [6.218, 3.313, 17.921], [6.683, 6.531, 13.854], [8.637, 3.129, 13.07], [3.825, 0.925, 14.952], [6.565, -0.123, 13.657], [8.357, 7.426, 13.699], [9.84, 6.631, 19.298], [6.258, 9.275, 13.438], [7.968, 7.758, 17.2], [6.884, 0.975, 13.828], [1.46, 7.346, 18.017], [2.728, 3.189, 19.361], [7.747, 5.248, 11.66], [2.454, 10.014, 18.544], [1.211, 8.536, 13.139], [4.593, 7.076, 18.107], [3.085, 8.358, 17.955], [8.65, 2.075, 16.372], [9.953, 8.519, 13.975], [5.556, 9.479, 18.693], [2.791, 0.733, 15.442], [9.753, 7.41, 17.364]]}, "run_times": ["melt and quench of 2 cells with the learned potential PET-MAD, 64 runs (170 atoms): 2,721 to 7,234 s each on 4 vCPUs (AMD EPYC, Intel Xeon).", "r²SCAN relaxation, 125 runs (170 atoms): 143 to 1,451 s each on 16 vCPUs (AMD EPYC, Intel Xeon).", "HSE06 single point, 4 runs (170 atoms): 526 to 774 s each on 16 vCPUs (AMD EPYC, Intel Xeon)."]}